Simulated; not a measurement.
{"formula": "FeSi", "space_group": "P2_13", "property": "the elastic constants, and the bulk, shear and Young's moduli", "method": {"name": "small strains, starting from the crystal as relaxed in revPBE", "program": "our DFT code", "run_in": "revPBE", "as_run": ["Our DFT code strained the relaxed crystal, in revPBE."], "in_general": "The cell is strained slightly along each independent direction, its atoms are relaxed, and the elastic constants are read from the stresses, in the ground state's own method and magnetic order. The moduli are Hill's means for a dense polycrystal at 0 K. They say how a perfect crystal gives at first, and nothing of when it yields or breaks. Our DFT code, VASP or ABINIT gives the forces and stresses, and our own scripts fit the constants to them. Outside our DFT code they also relax the atoms, and they correct VASP's stress for its cutoff."}, "notes": ["Our DFT code strained the relaxed crystal, in revPBE."], "values": {"bulk_modulus_in_GPa": 210, "shear_modulus_in_GPa": 138, "Young's_modulus_in_GPa": 340}, "structure": {"cell": {"a": 4.467}, "sites": [["Fe", "4a", 0.1141, 0.1141, 0.1141], ["Si", "4a", 0.4093, 0.4093, 0.4093]], "relaxed_in": "revPBE", "starting_structure": "a calculated one from the Materials Project"}, "notes_on_the_results": {"notes": ["Elastic constants in GPa (atoms relaxed under strains of about 1%): C₁₁ = 372, C₁₂ = 130, C₄₄ = 151.", "A polycrystal, by Hill's mean: bulk modulus 210 GPa, shear modulus 138 GPa, Young's modulus 340 GPa, Poisson's ratio 0.23."]}, "run_times": {"this_calculation": ["Our DFT code, revPBE relaxation in a fixed cell for the elastic constants, 2 runs (8 atoms, 15×15×15 k-mesh): 2.4 min (5 steps) and 3.0 min (4 steps) on 16 vCPUs (Intel Xeon)."]}}